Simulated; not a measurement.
{"formula": "Cu3VSe4", "space_group": "P-43m", "property": "point defect", "of": {"defect": "Si on V's site"}, "method": {"name": "r²SCAN supercell at one k-point, searched from several starting structures in PBEsol, corrected for its size, and set against HSE06's band edges", "program": "VASP 6.6.1, with our DFT code for the band edges and the permittivity, and pydefect 0.10.1 for the correction", "known_error": "Twenty-four acceptors' levels were 0.26 eV from measured ones on average, and mostly too deep, and localised holes were up to 0.8 eV too deep; formation energies were 0.5 eV off for Schottky and Frenkel pairs, nearly all in halides, and a like calculation of neutral oxygen vacancies was 0.8 eV off."}, "notes": ["Charges from +1 to −1 were calculated, in a supercell of 48 atoms whose images lie 9.7 Å apart. There, at one mean-value k-point, away from Γ, VASP relaxed nine defect structures with PBEsol, and then, with r²SCAN, the best at each charge that the defect held. A relaxation stops, often at its first step in the second functional, once it is predicted to gain under 4 meV more in the first or 8 meV in the second, and that gain is counted. One that runs out of steps may have up to 50 meV left. The size correction (after Kumagai and Oba) uses a static permittivity of 8.1.", "The remaining notes are on the crystal's structure and ground state.", "r²SCAN puts Cu's and Ag's filled d levels too high, so such a compound's gap is typically 0.6 to 1.1 eV too narrow, and can close."], "caution": "Some of these results are doubtful; see the notes after them.", "values": {"host_band_gap_eV": 1.73, "stable_charges": [0, -1], "further_charges_may_be_stable": true, "transition_levels": [{"charges": "0/-1", "above_valence_band_eV": 0.32, "below_conduction_band_eV": 1.41}], "formation_energy_with_fermi_level_at_valence_band_top_eV": {"+1": 1.72, "0": 1.46, "-1": 1.78}, "formation_energy_with_fermi_level_in_mid_gap_eV": 0.91, "growth_for_these_energies": {"favours_the_defect": "most", "chemical_potentials_from_elements_at_0_K_eV": {"Si": -0.3, "V": -2.02}, "in_equilibrium_with": ["solid Cu₃SiSe₄ from OQMD"]}, "unpaired_electrons": {"0": 1, "-1": 0}}, "structure": {"cell": {"a": 5.582}, "sites": [["Cu", "3c", 0, 0.5, 0.5], ["V", "1b", 0.5, 0.5, 0.5], ["Se", "4e", 0.2573, 0.2573, 0.2573]], "relaxed_in": "r²SCAN", "starting_structure": "a calculated one from the Materials Project"}, "ground_state": {"method": "r²SCAN", "program": "our DFT code", "energy_above_hull_meV_per_atom": 0, "magnetic_order": "none"}, "notes_on_the_results": {"notes": ["Aligned by the mean electrostatic potential, HSE06's valence-band top lies 0.46 eV below r²SCAN's, and its conduction-band bottom 0.27 eV above r²SCAN's, whose gap is 0.99 eV with the supercell's settings. Unless it is said below, a deep level stays put while those edges move, so its depth changes by that edge's shift.", "At the level (0/−1) the hole is localised on and around one Cu (one with 4 Se neighbours), though it is at the point of spreading. Its energy is taken from the orbital that it empties, in the distorted cell with that orbital filled, since r²SCAN would spread it out, and moves with the valence-band top from r²SCAN to HSE06. In our tests holes that spread this far over their neighbours came out 0.2 to 0.3 eV too deep in a cell of the usual size. So this acceptor may really be shallow. It isn't known whether the defect can turn positive, since no starting structure put a second hole into the first one's distortion.", "At a charge of −1, it has 4 Se at 2.31 Å and 6 Cu at 2.86 to 2.91 Å, where V had 4 Se at 2.35 Å and 6 Cu at 2.79 Å. At a charge of 0 the defect has the localised hole. 27% of its orbital is on one Cu, with 25% in all on two Se nearby. The Cu's 4 bonds to Se, of 2.35 to 2.45 Å, change by between −0.03 and +0.02 Å. Farther out, one Si at 2.91 Å moves most, by 0.28 Å outwards.", "The following capture's numbers are only for information, and aren't settled, since the carrier is loosely trapped, and in GaN such a one's emission came out 0.8 eV too low. At a charge of 0 the defect can capture an electron from the conduction-band bottom, which frees 1.41 eV. The atoms then move, by 3.7 amu^½ Å in mass-weighted distance, and give 0.14 eV to phonons, so the emission peaks at 1.28 eV. By the forces that set off that motion, the phonons' mean energy is 23 meV, and so the Huang–Rhys factor is 5.9. That makes the band 0.13 eV wide at half its height in the cold, and 0.21 eV at 300 K. The two states' parabolas cross 2.9 eV up, which is the classical barrier to capture without light. Any error in HSE06's gap passes into these energies.", "At a charge of +1, where it isn't stable, the last carriers may be the band's own, which only so small a cell holds near the defect. Only the nearest neighbours are listed, so longer bonds may be left out."]}, "run_times": {"this_property": ["Our DFT code, r²SCAN single point (8 atoms, 54 k-points): 7 s on 4 vCPUs (AMD EPYC).", "Our DFT code, HSE06 single point with band energies (8 atoms, 5×5×5 k-mesh, bands at 4 k-points): 63 s on 16 vCPUs (AMD EPYC).", "Our DFT code, r²SCAN single point with band energies (8 atoms, 108 k-points, bands at 4 k-points): 13 s on 4 vCPUs (Intel Xeon).", "Our DFT code, r²SCAN DFPT Γ-point phonons, permittivity and Born charges with their ground state (8 atoms, 128 k-points, further k-points of its own for the field's response): 59 s on 4 vCPUs (AMD EPYC 9R45).", "pydefect, finite-size charge corrections, 13 runs: 2 to 4 s each on 4 vCPUs, summing to 34 s.", "Its runs, timed or not, include those on the perfect crystal, and any on an element, but not those behind its hull of competing phases."]}}